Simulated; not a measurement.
{"formula": "SrMgB2O5", "space_group": "P2_1/c", "property": "point defect", "of": {"defect": "Be on B's site", "site": ["B", "4e", 0.183, 0.0904, 0.4325]}, "method": {"name": "r²SCAN supercell at one k-point, searched from several starting structures in PBEsol, corrected for its size, and set against HSE06's band edges", "program": "VASP 6.6.1, with our DFT code for the band edges and the permittivity, and pydefect 0.10.1 for the correction", "known_error": "Twenty-four acceptors' levels were 0.26 eV from measured ones on average, and mostly too deep; formation energies were 0.5 eV off for Schottky and Frenkel pairs, nearly all in halides, and a like calculation of neutral oxygen vacancies was 0.8 eV off."}, "notes": ["The remaining notes are on the crystal's structure and ground state.", "The gap in r²SCAN is typically 20 to 30% too narrow, by our tests."], "structure": {"cell": {"a": 6.466, "b": 5.333, "c": 12.036, "beta": 102.59}, "sites": [["Sr", "4e", 0.1852, 0.1097, 0.1905], ["Mg", "4e", 0.347, 0.5857, 0.3945], ["B", "4e", 0.183, 0.0904, 0.4325], ["B", "4e", 0.3558, 0.6334, 0.1172], ["O", "4e", 0.1281, 0.1817, 0.8845], ["O", "4e", 0.1514, 0.6226, 0.8699], ["O", "4e", 0.2849, 0.082, 0.5493], ["O", "4e", 0.3774, 0.6036, 0.2303], ["O", "4e", 0.3978, 0.6493, 0.5666]], "relaxed_in": "r²SCAN", "starting_structure": "a calculated one from the Materials Project"}, "values": {"host_band_gap_eV": 6.62, "stable_charges": null, "transition_levels": [{"charges": "+1/0", "above_valence_band_eV": 0.94, "below_conduction_band_eV": 5.69}, {"charges": "0/-1", "above_valence_band_eV": 1.63, "below_conduction_band_eV": 5.0}], "formation_energy_with_fermi_level_at_valence_band_top_eV": {"+1": null, "0": 2.74, "-1": 4.37}, "formation_energy_with_fermi_level_in_mid_gap_eV": 1.06, "growth_for_these_energies": {"favours_the_defect": "most", "chemical_potentials_from_elements_at_0_K_eV": {"Be": -5.13, "B": -5.06}, "in_equilibrium_with": ["O₂ gas at 1000 K and 1 bar", "solid Mg₂B₂O₅ from the Materials Project", "solid SrB₄O₇ from the Materials Project", "solid Sr₂Mg(BO₃)₂ from the Materials Project", "solid Sr₃BeB₅O₁₀(BO₃) from the Materials Project"]}, "unpaired_electrons": {"+1": null, "0": 1, "-1": 0}, "capture_of_a_carrier": {"charge_before": 0, "captures": "electron", "zero_phonon_line_eV": 5.0, "relaxation_energy_eV": 1.31, "mean_phonon_energy_meV": 73, "huang_rhys_factor": null, "classical_barrier_to_nonradiative_capture_eV": null, "emission_peak_if_radiative_eV": 3.69, "emission_width_at_300_K_eV": 0.77}}, "ground_state": {"method": "r²SCAN", "program": "our DFT code", "energy_above_hull_meV_per_atom": 0, "magnetic_order": "none"}, "notes_on_the_results": {"notes": ["Charges from +3 to −1 were calculated, in a supercell of 144 atoms whose images lie 12.4 Å apart. There, at one mean-value k-point, away from Γ, VASP relaxed 18 defect structures with PBEsol, and then, with r²SCAN, the best at each charge that the defect held. A relaxation stops, often at its first step in the second functional, once it is predicted to gain under 4 meV more in the first or 8 meV in the second, and that gain is counted. One that runs out of steps may have up to 50 meV left. The size correction (after Kumagai and Oba) uses a static permittivity of 6.9 to 9.0 by axis. Of two sites it is on the one that is lowest at a charge of −1, by 0.01 eV in PBEsol. Its other charges were started only there, and on another site its levels may differ.", "Aligned by the mean electrostatic potential, HSE06's valence-band top lies 0.85 eV below r²SCAN's, and its conduction-band bottom 0.26 eV above r²SCAN's, whose gap is 5.51 eV with the supercell's settings. Unless it is said below, a deep level stays put while those edges move, so its depth changes by that edge's shift.", "At a charge of −1, it has 3 O at 1.50 to 1.59 Å, where B had 3 O at 1.35 to 1.42 Å. At a charge of 0, with one unpaired electron and 85% of the atoms' spin on two O, it has 3 O at 1.51 Å, where B had 3 O at 1.35 to 1.42 Å, and lies 0.3 Å off the site. At a charge of +1, it has 4 O at 1.51 to 1.67 Å, where B had 3 O at 1.35 to 1.42 Å, and lies 1.0 Å off the site, and two O have formed a bond of 1.55 Å.", "At a charge of 0 the defect can capture an electron from the conduction-band bottom, which frees 5.00 eV. The atoms then move, by 3.0 amu^½ Å in mass-weighted distance, and give 1.31 eV to phonons, so the emission peaks at 3.69 eV. Of that relaxation, 0.40 eV is the correction for the cell's size, mostly for the ions' polarisation beyond it. The motion and its forces are only those within the cell. By the forces that set off that motion, the phonons' mean energy is 73 meV. That makes the band 0.73 eV wide at half its height in the cold, and 0.77 eV at 300 K. The classical barrier to capture and the Huang–Rhys factor are too sensitive to the small forces that were left on the initial structure to be given. Any error in HSE06's gap passes into these energies. Stiff modes rule the phonons' mean energy, so a Huang–Rhys factor made from it would be a lower bound. The electron is taken from its band's edge, though by this method it first traps itself in this crystal, by 0.75 eV, which would lower the zero-phonon line by as much. In our tests in GaN, this method's emission peaks were 0.15 to 0.9 eV too low.", "This method gives each carrier all of its band edge's move from r²SCAN to HSE06, or none of it, though a carrier may really take a part. Carriers that several atoms near the defect share are given none, which may leave the calculated state too low at a charge of 0. Carriers in a wide orbital are given all of it, which raises the calculated state by 0.9 eV at a charge of +2, and may be too much. So the energy at a charge of +2 turns on that, and isn't settled. That leaves the list of stable charges unsettled.", "O₂ is taken as no richer than at 1000 K and 1 bar, and all else is at 0 K. With the Fermi level less than 2.25 eV below the conduction-band bottom its energy is below zero, so it would form until it had pushed the Fermi level back.", "By this method, the last hole at a charge of +1 is bound hardly more deeply, if at all, than one that traps itself in the perfect crystal, which gains 1.12 eV with its self-interaction avoided. So it may belong or pass to the host, and that charge may not be stable. This Be has no valence electron left to give once the defect's charge is −1, so at +1 the further holes are on the host's atoms. Only the nearest neighbours are listed, so longer bonds may be left out. HSE06 often makes so wide a gap too narrow, by a few tenths of an eV or, in the widest, by over 2 eV, so levels may lie further from one edge or both than is given, and one just inside the true gap may be missed. The edges' error also passes into the formation energies of charged states, and of those with a shallow or localised carrier.", "With two or more holes, this defect may have a lower structure than the search found, since two O atoms can then bond, and not every pair was tried. So the values that this is likeliest to change aren't given, and the others are for the structures that were found."]}, "run_times": {"this_property": ["Our DFT code, r²SCAN single point (36 atoms, 24 k-points): 11 s on 4 vCPUs (AMD EPYC).", "Our DFT code, HSE06 single point with band energies (36 atoms, 12 k-points, bands at 2 k-points): 89 s on 16 vCPUs (AMD EPYC).", "Our DFT code, r²SCAN single point with band energies (36 atoms, 60 k-points, bands at 4 k-points): 10 s on 16 vCPUs (AMD EPYC).", "Our DFT code, r²SCAN DFPT Γ-point phonons, permittivity and Born charges with their ground state (36 atoms, 24 k-points, further k-points of its own for the field's response): 1.8 min on 16 vCPUs (AMD EPYC).", "pydefect, finite-size charge corrections, 20 runs: 2 to 3 s each on 4 vCPUs, summing to 49 s.", "Its runs, timed or not, include those on the perfect crystal, and any on an element, but not those behind its hull of competing phases."]}}